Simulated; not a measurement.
{"formula": "KLiCrCl6", "space_group": "C2", "property": "effective masses", "method": {"name": "r²SCAN+U+rVV10 without spin–orbit coupling or phonons, as the bare bands' conductivity masses, averaged over each edge's carriers at 300 K", "program": "The DFT code and BoltzTraP2 26.3.1"}, "notes": ["A carrier's mass is the harmonic mean over directions.", "The distance to the next band is the least at one k-point, among the states within 0.1 eV of the edge.", "A density-of-states mass is that of one band with both spins which would hold as many carriers.", "The moments are held in their order, which a real crystal may have lost at 300 K. Another order, even of nearly the same energy, can halve or double a heavy mass.", "These masses can depend strongly on the U, and with the same U two codes differed by a quarter in one of our tests. Real carriers in such a crystal may hop as small polarons, which are left out.", "Coordinates of k are in the reciprocal axes of the conventional cell.", "The remaining notes are on the crystal's structure and ground state.", "In our tests on five chlorides and bromides, the gap in r²SCAN with a U was up to 1.5 eV too narrow.", "r²SCAN+U+rVV10 can choose the wrong magnetic order, or give one to a crystal that really has none.", "With a U, an order of the d orbitals can distort a crystal far more than it really does."], "caution": "Some of these results are doubtful; see the notes after them.", "structure": {"cell": {"a": 6.303, "b": 10.709, "c": 6.766, "beta": 90.03}, "sites": [["K", "2a", 0, 0, 0], ["Li", "2b", 0, 0.6705, 0.5], ["Cr", "2b", 0, 0.335, 0.5], ["Cl", "4c", 0.1373, 0.4897, 0.6954], ["Cl", "4c", 0.1715, 0.1873, 0.6978], ["Cl", "4c", 0.21, 0.8186, 0.7034]], "relaxed_in": "r²SCAN+U+rVV10 (U = 1 eV on Cr)", "starting_structure": "a calculated one from the Alexandria database"}, "values": {"electron_mass_mₑ": 7.5, "electron_masses_by_direction_mₑ": {"along b": 4.8, "at 13° from a": 9.2, "at 13° from the normal to the ab plane": 12}, "electron_density_of_states_mass_mₑ": 6.0, "effective_density_of_conduction_states_at_300_K_per_cm3": 3.7e+20, "conduction_bottom_at": "zone-boundary point k = (0.5, 0.5, −0.5)", "distance_to_the_next_conduction_band_of_its_spin_eV": 2.28, "distance_to_the_conduction_bottom_of_the_other_spin_eV": 2.68, "hole_mass_mₑ": 6.7, "hole_masses_by_direction_mₑ": {"along b": 3.4, "at 8° from a": 8.0, "at 8° from the normal to the ab plane": 32}, "hole_density_of_states_mass_mₑ": 5.0, "effective_density_of_valence_states_at_300_K_per_cm3": 2.8e+20, "valence_top_at": "Γ", "distance_to_the_next_valence_band_of_its_spin_eV": 0.01, "distance_to_the_valence_top_of_the_other_spin_eV": 0.12}, "ground_state": {"method": "r²SCAN+U+rVV10", "program": "dft", "energy_above_hull_meV_per_atom": 116, "magnetic_order": "ferromagnetic", "kind_of_order_is_decided_in_this_method": false}, "notes_on_the_results": {"notes": ["The gap of these bands, 0.15 eV, is well under HSE06's, 1.28, but HSE06 can overstate the gaps of such compounds, so either may be the nearer.", "The real crystal may be a metal, without these band edges.", "The remaining notes are on the crystal's structure and ground state.", "The crystal's relaxation began in space group P312 with 9 atoms in the primitive cell, and didn't keep that symmetry.", "The magnetic order is undecided, since the lowest states are too close to rank with confidence."], "on_the_method": {"known_error": "We have no test on magnets or on bands as narrow as its electrons' and holes', whose masses depend strongly on the functional and the U, and whose real carriers often hop as small polarons."}}, "run_times": {"this_property": ["r²SCAN+U+rVV10 single point with band energies, 5 runs (9 atoms, 192 k-points, spin-polarised): from 32 s (bands at 295 k-points) to 60 s (bands at 320 k-points) on 16 vCPUs (Intel Xeon), summing to 3.4 min.", "BoltzTraP2, band interpolation and Boltzmann transport (9 atoms, 10 bands, 441 irreducible k-points): 8 s on 4 vCPUs (AMD EPYC).", "Together these used 55 vCPU-minutes."]}}